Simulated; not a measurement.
{"material": "amorphous Al₇₄B₁₂Ti₉Ca₅ oxide", "family": "silicate glasses and oxynitrides", "design": {"base": "Al", "second": "B", "second_percent": 12, "third": "Ca", "third_percent": 5, "fourth": "Ti", "fourth_percent": 9, "nitrogen": 0}, "nominal_atomic_percent": {"Al": 29.37, "B": 4.76, "Ca": 1.98, "O": 60.32, "Ti": 3.57}, "method": "One cell of this glass, which learned potentials quenched from the melt and DFT then relaxed. One cell's values scatter about the glass's. Springs kept the hot anions from pairing. So fast a quench leaves more disorder than a real glass has, and the composition may really crystallise or unmix. VASP then calculated the cells in r²SCAN+rVV10 at one k-point, without spin. A cell counts as relaxed if no force is over 0.15 eV/Å. A learned potential proposes how the ions follow a strain or a field, and directions in which it slides are pinned. That can leave one cell's modulus a fifth too high. The moduli are Voigt's averages, an upper bound. Neighbours are counted within 1.32 times the cation's usual distance to its three nearest anions, and their means are over the cations. The mean bond length averages each kind of bond's median. The formation energy is from the elements' crystals and molecules, whose runs had their own cutoff and k-meshes, with no correction. The electrons' responses are plain r²SCAN's. The spectrum is of independent electrons on a finer mesh, with the empty bands raised by HSE06's shift. Tauc's line is fitted where α is 30,000 to 200,000 per cm, and no gap is given where it ends well below the cells' lowest transitions. The index is at 633 nm, from ε∞ in a finite field, with that spectrum's dispersion.", "check_against_measurements": {"summary": "Against measurements on dense films and bulk glasses of oxides and oxynitrides, this method's mean error, and its root-mean-square error in a change, were: density 1% low and 5% (45 cases); Young's modulus 18% low and 21% (29 cases); index 1% high and 3% (34 cases); dielectric constant κ 3% low and 37% (76 cases); Tauc gap 13% low and 23% (31 cases, and 1 with no value). Over amorphous materials of all sorts, they were 1% high and 2% for 50 bond lengths, and 1% high and 13% for 53 coordination numbers. No formation energy or thermal conductivity was compared.", "properties": {"density": {"bar": "met", "least_change_taken_as_resolved": "12%"}, "Young's modulus": {"bar": "missed, with an error in a change of 21% (23% among films), against a bar of 11% and 64% for predicting no change", "least_change_taken_as_resolved": "26%"}, "refractive index": {"bar": "missed, with an error in a change of 4.1% among films, against a bar of 3.5% and 19% for predicting no change", "least_change_taken_as_resolved": "7%"}, "dielectric constant κ": {"bar": "missed, with an error in a change of 37% (45% among films), against a bar of 15% and 90% for predicting no change", "least_change_taken_as_resolved": "45%"}, "Tauc gap": {"bar": "missed, with an error in a change of 23%, against a bar of 9% and 39% for predicting no change", "least_change_taken_as_resolved": "26%"}, "mean bond length": {"bar": "missed, with an error in a change of 2.7% among films, against a bar of 2% and 22% for predicting no change", "least_change_taken_as_resolved": "4%"}, "mean coordination number": {"bar": "missed, with an error in a change of 13% (15% among films), against a bar of 10% and 69% for predicting no change", "least_change_taken_as_resolved": "17%"}}}, "atoms_in_the_cell": {"Al": 29, "B": 5, "Ca": 2, "O": 59, "Ti": 3}, "density_g_per_cm3": 3.106, "youngs_modulus_gpa": 110.594, "mean_coordination": 4.487, "mean_bond_length_angstrom": 1.811, "formation_energy_ev_per_atom": -3.138, "bulk_modulus_gpa": 110.013, "shear_modulus_gpa": 41.5, "failures": [], "structure_from_the_learned_potential": {"cubic_cell_side_angstrom": 10.245, "positions_angstrom": {"Al": [[0.921, 5.561, 3.794], [5.381, 1.918, 9.429], [4.842, 9.739, 8.454], [9.263, 9.252, 9.522], [9.96, 7.237, 1.838], [2.654, 1.265, 9.577], [1.751, 9.041, 7.951], [8.001, 8.161, 4.463], [8.361, 1.89, 0.544], [9.556, 2.792, 5.633], [7.928, 0.52, 7.858], [9.127, 4.734, 1.006], [3.995, 6.882, 7.8], [8.184, 4.903, 8.243], [8.476, 4.474, 3.687], [5.612, 1.164, 2.116], [0.712, 4.881, 6.54], [2.138, 8.477, 3.665], [7.449, 1.346, 4.824], [1.585, 9.111, 0.843], [4.553, 8.168, 4.9], [4.818, 1.646, 5.177], [3.573, 3.291, 1.384], [8.988, 7.382, 7.6], [9.884, 0.024, 5.543], [6.416, 4.731, 0.907], [1.193, 6.635, 9.478], [6.611, 7.42, 9.524], [1.559, 1.66, 6.619]], "B": [[6.392, 6.256, 4.363], [3.495, 9.982, 5.943], [6.557, 2.992, 7.113], [0.945, 2.797, 0.991], [0.155, 7.637, 5.325]], "Ca": [[2.013, 1.504, 3.253], [4.028, 6.603, 1.615]], "O": [[2.51, 4.72, 6.663], [6.31, 2.005, 6.164], [4.288, 5.376, 8.623], [7.668, 4.319, 2.071], [1.399, 1.621, 0.557], [6.001, 1.425, 3.807], [0.427, 3.101, 6.958], [5.754, 3.12, 8.191], [8.223, 9.928, 4.614], [6.201, 6.446, 0.622], [1.101, 7.159, 2.95], [8.323, 2.812, 4.341], [9.082, 7.596, 5.81], [6.248, 0.554, 8.355], [7.534, 6.571, 8.276], [8.402, 9.1, 7.807], [4.318, 6.793, 6.086], [1.805, 3.589, 1.706], [8.677, 1.235, 6.399], [3.784, 7.84, 3.361], [9.81, 3.069, 0.867], [0.427, 8.818, 4.705], [7.716, 3.734, 7.01], [3.987, 1.818, 2.216], [0.106, 8.02, 8.653], [8.466, 0.762, 1.876], [2.332, 7.359, 8.096], [3.415, 9.743, 7.4], [5.164, 8.034, 8.666], [8.821, 0.85, 9.39], [6.074, 9.698, 1.976], [10.145, 4.422, 4.914], [7.876, 4.317, 9.892], [2.559, 4.97, 3.824], [0.483, 1.514, 4.953], [2.13, 7.458, 0.516], [2.814, 8.932, 5.292], [6.477, 2.036, 0.64], [7.67, 8.681, 10.229], [6.316, 7.67, 4.609], [7.667, 5.819, 4.469], [8.509, 7.892, 2.779], [3.76, 2.861, 9.922], [1.976, 9.724, 2.427], [4.792, 4.471, 1.472], [10.038, 8.874, 0.9], [0.956, 6.567, 5.458], [1.687, 4.9, 9.283], [4.325, 3.34, 5.179], [0.802, 10.233, 6.973], [5.319, 5.564, 4.018], [4.286, 0.498, 9.786], [3.065, 1.114, 5.551], [4.908, 9.915, 5.531], [9.777, 5.303, 2.655], [9.721, 5.633, 7.619], [9.891, 6.206, 0.342], [1.841, 9.877, 9.514], [2.528, 2.106, 8.023]], "Ti": [[3.812, 5.007, 5.09], [7.785, 9.361, 1.75], [3.023, 4.108, 8.444]]}}, "structure_relaxed_by_dft": {"cubic_cell_side_angstrom": 10.233, "positions_angstrom": {"Al": [[0.934, 5.54, 3.776], [5.365, 1.926, 9.424], [4.835, 9.736, 8.454], [9.265, 9.254, 9.509], [9.952, 7.222, 1.838], [2.64, 1.272, 9.576], [1.744, 9.028, 7.943], [7.991, 8.131, 4.456], [8.348, 1.887, 0.54], [9.546, 2.782, 5.62], [7.915, 0.524, 7.842], [9.1, 4.738, 1.004], [3.991, 6.869, 7.802], [8.166, 4.904, 8.232], [8.474, 4.469, 3.686], [5.593, 1.169, 2.103], [0.715, 4.88, 6.53], [2.145, 8.455, 3.657], [7.44, 1.336, 4.808], [1.59, 9.096, 0.839], [4.55, 8.145, 4.901], [4.813, 1.627, 5.164], [3.554, 3.317, 1.399], [8.977, 7.379, 7.589], [9.871, 0.014, 5.53], [6.403, 4.749, 0.917], [1.188, 6.62, 9.46], [6.606, 7.422, 9.511], [1.563, 1.656, 6.607]], "B": [[6.393, 6.239, 4.369], [3.487, 9.96, 5.941], [6.535, 2.984, 7.095], [0.928, 2.813, 0.986], [0.168, 7.631, 5.306]], "Ca": [[1.989, 1.491, 3.227], [4.033, 6.632, 1.576]], "O": [[2.508, 4.726, 6.664], [6.308, 1.989, 6.145], [4.294, 5.369, 8.632], [7.648, 4.329, 2.081], [1.392, 1.628, 0.571], [5.993, 1.415, 3.791], [0.436, 3.096, 6.94], [5.711, 3.108, 8.162], [8.21, 9.906, 4.604], [6.208, 6.465, 0.637], [1.108, 7.141, 2.942], [8.317, 2.802, 4.323], [9.085, 7.602, 5.806], [6.239, 0.56, 8.356], [7.517, 6.571, 8.257], [8.392, 9.094, 7.798], [4.328, 6.775, 6.091], [1.784, 3.613, 1.702], [8.67, 1.234, 6.386], [3.782, 7.797, 3.368], [9.779, 3.072, 0.856], [0.436, 8.812, 4.677], [7.703, 3.726, 7.009], [3.973, 1.837, 2.222], [0.107, 8.009, 8.641], [8.459, 0.753, 1.868], [2.328, 7.345, 8.083], [3.413, 9.726, 7.397], [5.153, 8.027, 8.666], [8.815, 0.86, 9.37], [6.051, 9.689, 1.948], [10.13, 4.413, 4.903], [7.844, 4.334, 9.883], [2.564, 4.926, 3.835], [0.484, 1.506, 4.943], [2.132, 7.449, 0.502], [2.813, 8.904, 5.288], [6.467, 2.034, 0.645], [7.674, 8.673, 10.214], [6.301, 7.658, 4.598], [7.68, 5.826, 4.476], [8.503, 7.875, 2.772], [3.745, 2.864, 9.926], [2.0, 9.702, 2.418], [4.776, 4.493, 1.465], [10.034, 8.861, 0.902], [0.963, 6.553, 5.444], [1.68, 4.886, 9.266], [4.325, 3.323, 5.222], [0.805, 10.211, 6.954], [5.329, 5.523, 4.037], [4.269, 0.503, 9.786], [3.058, 1.107, 5.541], [4.906, 9.897, 5.518], [9.766, 5.298, 2.647], [9.708, 5.627, 7.61], [9.881, 6.201, 0.336], [1.824, 9.872, 9.501], [2.527, 2.104, 8.015]], "Ti": [[3.818, 4.988, 5.101], [7.769, 9.344, 1.746], [3.027, 4.101, 8.436]]}}, "run_times": ["melt and quench on the learned potential PET-MAD-S 1.6 (with VASP's single points, to correct its pressure), 6 runs (98 to 101 atoms): 5,661 to 6,335 s each on 4 vCPUs (AMD EPYC).", "r²SCAN+rVV10 relaxation in VASP, 6 runs (98 to 101 atoms): 235 to 628 s each on 16 vCPUs (AMD EPYC, Intel Xeon).", "r²SCAN response to a field in VASP, 4 runs (98 to 101 atoms): 708 to 2,012 s each on 16 vCPUs (AMD EPYC, Intel Xeon).", "r²SCAN+rVV10 force constants in VASP, 4 runs (98 to 101 atoms): 429 to 602 s each on 16 vCPUs (AMD EPYC, Intel Xeon).", "r²SCAN+rVV10 elastic constants in VASP, 6 runs (98 to 101 atoms): 817 to 1,537 s each on 16 vCPUs (AMD EPYC, Intel Xeon).", "HSE06 levels in VASP, 4 runs (98 to 101 atoms): 142 to 183 s each on 16 vCPUs (AMD EPYC, Intel Xeon).", "r²SCAN optical spectrum in VASP, 4 runs (98 to 101 atoms): 524 to 759 s each on 16 vCPUs (AMD EPYC, Intel Xeon)."]}